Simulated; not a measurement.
{"formula": "Bi2CuIrO6", "space_group": "P2_1/c", "property": "magnetic ground state among collinear orders", "method": {"name": "r²SCAN", "program": "The DFT code, and the DFT code for spin–orbit coupling, in r²SCAN's locally collinear form", "known_error": "On oxides and halides that come out as metals without a U in our tests, it told rightly whether a magnet has a net moment or is an antiferromagnet in 25 of 44, and gave moments to 32 of 38 that have no magnetic order. Its competing phases and elements may have used any of our builds. Put on one zero, their energies agreed within 0.13 meV per atom in nine of ten, but about one magnetic run in fifty ended in another state."}, "notes": ["The moments are spins alone, and a site's is that within a sphere whose radius is about 0.4 of its atom's shortest bond. That holds only a third to three quarters of a 4d or 5d ion's spin.", "A label such as O2 counts that element's sites, in the structure's order.", "The values with spin–orbit coupling rest on a further run, with no atom moved and the spins started along c. All the others leave it out.", "r²SCAN binds monovalent Cu in oxides too weakly against divalent Cu and the metal, by about 0.1 eV for each Cu atom in our test against measurement. So it makes Cu₂O unstable against CuO and Cu, though the real one is stable.", "Without a U, r²SCAN can turn an insulating oxide or halide with moments into a metal.", "The magnetic orders were compared without spin–orbit coupling, which is strong on Ir, and can change which is lowest.", "r²SCAN can give a metal moments that are too large, or that the real one lacks, and can choose the wrong order."], "caution": "Some of these results are doubtful; see the notes after them.", "structure": {"cell": {"a": 5.534, "b": 6.049, "c": 9.196, "beta": 125.15}, "sites": [["Bi", "4e", 0.2418, 0.0725, 0.7352], ["Cu", "2a", 0, 0, 0], ["Ir", "2d", 0.5, 0, 0.5], ["O", "4e", 0.1415, 0.0463, 0.249], ["O", "4e", 0.2043, 0.6626, 0.0262], ["O", "4e", 0.3846, 0.2335, 0.07]], "relaxed_in": "r²SCAN", "starting_structure": "a calculated one from the Alexandria database"}, "values": {"magnetic_order": "antiferromagnetic", "kind_of_order_is_decided_in_this_method": true, "net_moment_μB_per_formula_unit": 0.0, "site_moments_μB": {"Cu": [0.45, -0.45], "Ir": [0.36, -0.36], "O2": [0.04, -0.04], "O3": [0.13, -0.13]}, "with_spin_orbit": {"sizes_of_spin_moments_μB": {"Cu": 0.49, "Ir": 0.21}, "net_spin_moment_μB_per_formula_unit": 0.05}, "without_it_on_the_same_k_points": {"sizes_of_spin_moments_μB": {"Cu": 0.47, "Ir": 0.37}, "net_spin_moment_μB_per_formula_unit": 0.0}, "list_of_orders": [{"order": "the ground state's order (spins opposed in all of the Cu–Ir pairs at 3.77 Å and none at 4.10 Å)", "energy_meV_per_magnetic_atom": -10.9}, {"order": "spins opposed in half of the Cu–Ir pairs at 3.77 Å and none at 4.10 Å", "energy_meV_per_magnetic_atom": -3.8}, {"order": "spins opposed in none of the Cu–Ir pairs at 3.77 Å and half at 4.10 Å", "energy_meV_per_magnetic_atom": -0.8}, {"order": "parallel spins (0.5 μB on Ir)", "energy_meV_per_magnetic_atom": 0}]}, "ground_state": {"method": "r²SCAN", "program": "The DFT code, and the DFT code for spin–orbit coupling, in r²SCAN's locally collinear form", "energy_above_hull_meV_per_atom": 103}, "notes_on_the_results": {"notes": ["By their coarse meshes of k-points, the list's energies can be several meV off.", "In a separate calculation of its elastic constants at 0 K, a strain lowered the structure's energy, so it came out mechanically unstable. These values are for it undistorted.", "Spins are opposed in all of the Cu–Ir pairs at 3.76 Å and in none at 4.10 Å. The spins form alternating (001) layers, 3.8 Å apart. The pairs that O bridges at over 140° are Cu–O–Ir at 3.76 Å (141°), all opposed; and Cu–O–Ir at 4.10 Å (143 to 146°), all parallel.", "This is the lowest state found from 21 collinear starts. The list's distances and energies, per Cu or Ir atom, are from rougher runs with fewer k-points, on the structure relaxed from parallel spins. With the two compared states relaxed and with the full k-points, this state lies 12.1 meV per Cu or Ir atom below parallel spins. The list leaves out further states, from +0.3 up.", "With the coupling, single spins ended up to 70° from their starting order and axis, so its changes include that.", "With spin–orbit coupling, Ir's spin density can point many ways within each atom, and r²SCAN has no unique form for that. The run with it takes the locally collinear form, which follows the spin's direction at each point. The gap and Ir's spin can depend strongly on that choice, and on the code. The projected form, which is the DFT code's default and takes only the spin along one axis, tends to give narrower gaps, and the multicollinear form wider ones. None is known to be the most accurate.", "The integral of the spin density's size, whatever its direction, is 1.29 μB per formula unit with the coupling and 1.51 without it."]}}